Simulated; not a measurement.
{"title": "K dissolved in Ni₂Al₃", "series": ["Guests in Ni₂Al₃, on the Al site", "Guests in Ni₂Al₃, on the Ni site", "K in intermetallic compounds, on a host atom's site"], "method": "Plane-wave PAW DFT in our DFT code, in a neutral periodic cell of the ideal crystal, of fixed size, at 0 K, with no zero-point energy or spin–orbit coupling. The learned potentials PET-MAD-S 1.6 and PET-OMat-S 1.0 proposed starting structures, and give none of the values. r²SCAN relaxed them with quicker settings: a 2×2×2 k-mesh, a smearing of 0.2 eV, coarser grids, larger cores for a host's late metals, and plane waves that fade out around 390 eV. r²SCAN's energies are single points at those structures, on a 6×6×6 mesh (interpolated from a coarser one) with that cutoff at 510 eV and a search for lower electronic and magnetic states, and are extrapolated from a smearing of 0.1 eV to none. PBEsol, RPBE and optB86b-vdW gave single points on the coarse mesh, with spin only where r²SCAN has moments and with those structures stretched to each one's own lattice, and take r²SCAN's correction for the mesh.", "definitions": "A solution energy is that of putting one guest atom in the crystal, and is positive where that costs energy. The guest comes from body-centred cubic K. A removed host atom goes to a reservoir at either of two limits. Each is where the host meets that pure element (face-centred cubic Ni; face-centred cubic Al) or, if that comes first, where the other element's vacancies cost nothing. Each method has its own limits, which are named as in r²SCAN. These are outer bounds, which ignore antisites, the host's other compounds and any that the guest would form. A relaxation volume is by how much the defect would swell the crystal at a fixed shape (which the bulk modulus also assumes), from the cell's pressure. The strain energy is roughly what that swelling would take off the solution energy, and hasn't been taken off. A route's highest saddle includes the making of any vacancy, and so is its activation energy in equilibrium, along its easiest direction. Routes and sites that aren't listed aren't compared, and may be lower.", "known_errors": "These solution energies haven't been checked against measurements. In compounds, activation energies were on average 51% off the measured ones, and 9 of 10 were too high. That misses our mark for the values. In tests, a final mesh 1.6 times as dense moved 9 solution energies by 0.03 eV on average (0.9% of their size, and 0.06 eV at most). Cells of twice the size moved 15 solution energies by 0.05 eV on average (1.4% of their size, and 0.19 eV at most). VASP in our DFT code's place moved 9 solution energies by 0.01 eV on average (0.3% of their size, and 0.03 eV at most).", "doubts": ["Some of these results are doubtful; see the notes after them."], "host": {"name": "Ni₂Al₃", "structure": "Ni₂Al₃ type", "space_group": "P-3m1 (164)", "r²SCAN lattice constants, Å": [4.005, 4.005, 4.869], "r²SCAN bulk modulus, GPa": 145, "supercell": "90 sites, at least 11.96 Å from their images", "formation energy, eV per atom": {"r²SCAN": -0.64, "PBEsol": -0.62, "RPBE": -0.6, "optB86b-vdW": -0.62}, "r²SCAN mean Bader charges, e": {"Ni": -2.75, "Al": 1.83}, "r²SCAN chemical potentials, in eV from the pure elements'": {"Ni-rich": {"Ni": 0.0, "Al": -1.06}, "Al-rich": {"Ni": -1.6, "Al": 0.0}}}, "sites": {"on the Ni site": {"solution energy, eV": {"against pure Ni": {"r²SCAN": 6.7, "PBEsol": 6.41, "RPBE": 6.43, "optB86b-vdW": 6.23}, "Ni-rich": {"r²SCAN": 6.7, "PBEsol": 6.41, "RPBE": 6.43, "optB86b-vdW": 6.23}, "Al-rich": {"r²SCAN": 5.1, "PBEsol": 4.85, "RPBE": 4.95, "optB86b-vdW": 4.69}}, "agreement": "r²SCAN, PBEsol, RPBE and optB86b-vdW put its value against pure Ni from 6.23 to 6.70 eV, a spread of 7% of r²SCAN's value.", "in r²SCAN": {"guest's nearest atoms' distances, Å": {"Al": [2.42, 2.86, 2.86, 2.87, 2.87, 2.87, 2.87, 2.97], "Ni": [3.05, 3.06, 3.06]}, "guest's Bader charge, e": 0.46, "guest's Bader volume, Å³": 15.3, "guest's moment, μB": 0.0, "relaxation volume, Å³": 23.0, "those distances in the perfect crystal, Å": {"Al": [2.42, 2.42, 2.42, 2.42, 2.44, 2.52, 2.52, 2.52], "Ni": [2.72, 2.72, 2.72]}, "guest's distance from the site, Å": 0.53, "largest move of a host atom, Å": 0.51, "strain energy of the fixed cell, eV": 0.2, "atoms around the guest (x y z from it, Å)": "Al 0.00 -0.01 2.42; Al -2.08 1.20 -1.56; Al 2.08 1.20 -1.56; Al 0.00 -2.41 -1.56; Al 0.00 2.82 0.54; Al -2.44 -1.41 0.54; Al 2.44 -1.41 0.54; Al 0.00 0.00 -2.97; Ni 0.00 2.34 -1.96; Ni -2.03 -1.18 -1.95; Ni 2.03 -1.18 -1.95"}}, "on the Al site": {"solution energy, eV": {"against pure Al": {"r²SCAN": 5.45, "PBEsol": 5.13, "RPBE": 5.18, "optB86b-vdW": 4.92}, "Ni-rich": {"r²SCAN": 4.39, "PBEsol": 4.09, "RPBE": 4.19, "optB86b-vdW": 3.89}, "Al-rich": {"r²SCAN": 5.45, "PBEsol": 5.13, "RPBE": 5.18, "optB86b-vdW": 4.92}}, "agreement": "r²SCAN, PBEsol, RPBE and optB86b-vdW put its value against pure Al from 4.92 to 5.45 eV, a spread of 10% of r²SCAN's value.", "in r²SCAN": {"guest's nearest atoms' distances, Å": {"Ni": [2.39, 2.79, 2.79, 2.79, 2.83], "Al": [2.89, 2.89, 2.89]}, "guest's Bader charge, e": 0.53, "guest's Bader volume, Å³": 14.7, "guest's moment, μB": 0.0, "relaxation volume, Å³": 16.1, "those distances in the perfect crystal, Å": {"Ni": [2.42, 2.44, 2.52, 2.52, 2.52], "Al": [2.73, 2.73, 2.73, 2.88, 2.88, 2.88]}, "guest's distance from the site, Å": 0.35, "largest move of a host atom, Å": 0.35, "strain energy of the fixed cell, eV": 0.1, "atoms around the guest (x y z from it, Å)": "Ni 0.00 -0.01 2.39; Ni -2.10 1.21 -1.37; Ni 2.11 1.21 -1.37; Ni 0.00 -2.43 -1.37; Ni 0.00 0.00 -2.83; Al -2.31 1.33 1.12; Al 2.31 1.33 1.12; Al 0.00 -2.66 1.12; Al 0.00 2.31 -2.13; Al -2.00 -1.16 -2.12; Al 2.00 -1.16 -2.12", "each Wyckoff site's energy over the lowest, with the quicker settings, eV": [["1a", 0.71], ["2d", 0.0]]}}}, "compared": {"Ni-rich": {"lowest of these sites": {"r²SCAN": "Al site", "PBEsol": "Al site", "RPBE": "Al site", "optB86b-vdW": "Al site"}, "each route's highest saddle over the guest on its lowest site, or in a pair with a vacancy where that lies lower, eV": {"by Ni vacancies": {"r²SCAN": 6.42, "PBEsol": 6.15, "RPBE": 5.92, "optB86b-vdW": 6.03}, "by Al vacancies": {"r²SCAN": 3.7, "PBEsol": 3.4, "RPBE": 3.26, "optB86b-vdW": 3.23}}, "such a pair's depth under the lowest site, with its vacancy paid for and with no clusters, eV": {"on Al sites": {"r²SCAN": 1.51, "PBEsol": 1.33, "RPBE": 1.59, "optB86b-vdW": 1.35}}, "lowest of these routes": {"r²SCAN": "by Al vacancies", "PBEsol": "by Al vacancies", "RPBE": "by Al vacancies", "optB86b-vdW": "by Al vacancies"}}, "Al-rich": {"lowest of these sites": {"r²SCAN": "Ni site", "PBEsol": "Ni site", "RPBE": "Ni site", "optB86b-vdW": "Ni site"}, "each route's highest saddle over the guest on its lowest site, or in a pair with a vacancy where that lies lower, eV": {"by Ni vacancies": {"r²SCAN": 3.35, "PBEsol": 2.99, "RPBE": 2.79, "optB86b-vdW": 2.91}, "by Al vacancies": {"r²SCAN": 5.95, "PBEsol": 5.42, "RPBE": 5.08, "optB86b-vdW": 5.25}}, "such a pair's depth under the lowest site, with its vacancy paid for and with no clusters, eV": {"on Ni sites": {"r²SCAN": 2.34, "PBEsol": 2.05, "RPBE": 2.19, "optB86b-vdW": 2.11}, "on Al sites": {"r²SCAN": 0.09, "PBEsol": 0.02, "RPBE": 0.36, "optB86b-vdW": 0.09}}, "lowest of these routes": {"r²SCAN": "by Ni vacancies", "PBEsol": "by Ni vacancies", "RPBE": "by Ni vacancies", "optB86b-vdW": "by Ni vacancies"}}}, "notes_on_the_results": {"doubts": ["The route by Ni vacancies has doubts, which its own record lists.", "The route by Al vacancies has doubts, which its own record lists."]}, "run_times": ["r²SCAN relaxation of the perfect supercell, in our DFT code (90 atoms): 26 s on 16 vCPUs (AMD EPYC).", "r²SCAN single points at the full cutoff, on the fine mesh with a search for lower electronic states, and on the coarse mesh, in our DFT code, 3 runs (90 atoms): 25 to 41 s each on one H100.", "single points in PBEsol, RPBE, optB86b-vdW, in our DFT code, 3 runs (90 atoms): 9 s each on one H100.", "relaxations of a reference crystal or molecule in each functional, in our DFT code, 8 runs (1 to 5 atoms): 6 to 34 s each on 8 vCPUs (AMD EPYC, Intel Xeon).", "a search for single sites' forms with the learned potential PET-MAD-S 1.6, which only proposes structures, 2 runs (90 atoms): 133 to 228 s each on 4 vCPUs (AMD EPYC).", "r²SCAN relaxations of one site, in our DFT code, 2 runs (90 atoms): 88 s each on 8 vCPUs (AMD EPYC 9755)."]}